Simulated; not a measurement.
{"formula": "Nd3NS3", "space_group": "Pnma", "property": "orbital make-up of the electronic states", "method": {"name": "r²SCAN, with Löwdin's projections of the states", "program": "our DFT code", "known_error": "In our tests on 61 crystals, our DFT code and VASP agreed within 0.05 eV on a centre and 1 point on a share nine times in ten, but another choice of orbitals often changes a share by 10 to 60% of itself, and typically moves a centre by 0.1 eV, or by 0.3 for an early metal's d and 0.7 for a metal's p."}, "notes": ["Our DFT code projects the states on free atoms' orbitals, made orthogonal by Löwdin's method, and our own script averages over energy, so counts and shares are approximate.", "A shell's centre is the mean energy of the middle 80% of its filled states, over all its element's atoms, and its marks are the means around their 10% and 90% points. Its count includes its share of the bonds, so a formally empty shell has one too.", "What a shell has below the lowest energy that is counted, as in the 2s bands of N, O and F, is left out, so its count can be short.", "Energies are from the valence-band top, and states are counted down to −12 eV. A shell may have gaps between its marks, so its centre is a mean and needn't be a level. Weight in a distant band can pull a mark far out, and the centre too.", "The shares of the highest filled and the lowest empty state are means over any states that are degenerate with them. Those within 0.3 eV can differ, since a flatter band nearby can outweigh that state.", "The rest of the states lies in shells that aren't named, such as most elements' outer s, or in no orbital, as between the atoms. Most metals' empty p shells aren't projected on, so their neighbours' counts and shares take in part of that weight.", "The d shell of Nd is wide enough to take in part of the neighbours' states, so its weight in the filled states can be too high.", "The remaining notes are on the crystal's structure and ground state.", "Nd is calculated as trivalent, with its 4f electrons held in the core, so their moment and levels are left out. Its PAW file is pslibrary's, regenerated with an added f projector that was set by agreement with VASP.", "The gap in r²SCAN is typically 20 to 30% too narrow, by our tests."], "values": {"filled_shells": {"Nd 5d": {"electrons_per_atom": 1.7, "centre_eV": -2.77, "lower_mark_eV": -10.0, "upper_mark_eV": -0.8}, "N 2p": {"electrons_per_atom": 4.0, "centre_eV": -1.02, "lower_mark_eV": -2.4, "upper_mark_eV": -0.3}, "S 3p": {"electrons_per_atom": 4.8, "centre_eV": -2.1, "lower_mark_eV": -3.2, "upper_mark_eV": -0.7}}, "shares_within_0.3_eV_of_the_valence_band_top_percent": {"N 2p": 45, "S 3p": 41, "Nd 5d": 10, "the rest": 4}, "shares_within_0.3_eV_of_the_conduction_band_bottom_percent": {"Nd 5d": 80, "S 3p": 12, "N 2p": 2, "the rest": 7}, "shares_of_the_highest_filled_state_percent": {"S 3p": 58, "N 2p": 33, "Nd 5d": 6, "the rest": 3}, "shares_of_the_lowest_empty_state_percent": {"Nd 5d": 80, "S 3p": 10, "N 2p": 2, "the rest": 8}}, "structure": {"cell": {"a": 12.288, "b": 4.025, "c": 13.175}, "sites": [["Nd", "4c", 0.0432, 0.25, 0.148], ["Nd", "4c", 0.0788, 0.25, 0.6285], ["Nd", "4c", 0.2191, 0.25, 0.8651], ["N", "4c", 0.0434, 0.25, 0.798], ["S", "4c", 0.085, 0.25, 0.3939], ["S", "4c", 0.2719, 0.25, 0.1958], ["S", "4c", 0.3633, 0.25, 0.4946]], "relaxed_in": "r²SCAN", "starting_structure": "a calculated one from the Materials Project"}, "ground_state": {"method": "r²SCAN", "program": "our DFT code", "energy_above_hull_meV_per_atom": 0, "magnetic_order_without_4f_moments": "none"}, "run_times": {"this_property": ["Our DFT code, r²SCAN single point with density of states (28 atoms, 54 k-points, 350-point k-mesh for the density of states): 3.0 min on 16 vCPUs (Intel Xeon)."]}}